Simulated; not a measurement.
{"formula": "LiTlCrO4", "space_group": "P6_3", "property": "band gap under pressure", "method": {"name": "r²SCAN, from cells of slightly less and more volume with the shape and atoms relaxed, at 0 K", "program": "dft", "known_error": "In our tests of r²SCAN on nine mostly stiff crystals without moments, the gap's dE/d ln V was on average 1.0 eV from the measured one and its dE/dP 7 meV per GPa, though a soft crystal's error per GPa can be many times that."}, "notes": ["The slopes leave out spin–orbit coupling, which can change them.", "The remaining notes are on the crystal's structure and ground state.", "In a chromate or an alkali metal's vanadate, the gap in r²SCAN can be too wide, as four were by 15 to 23% in our tests."], "structure": {"cell": {"a": 5.331, "c": 9.11}, "sites": [["Li", "2b", "1/3", "2/3", 0], ["Tl", "2a", 0, 0, 0.1651], ["Cr", "2b", "1/3", "2/3", 0.3911], ["O", "2b", "1/3", "2/3", 0.211], ["O", "6c", 0.0385, 0.6597, 0.4497]], "relaxed_in": "r²SCAN", "starting_structure": "a guess, made by putting other elements into another crystal's structure, and relaxing or resizing it with learned potentials"}, "values": {"gap_slope_with_pressure_meV_per_GPa": -83.7, "gap_slope_with_log_volume_eV": 2.64, "least_direct_gap_slope_with_log_volume_eV": 1.42, "hydrostatic_bulk_modulus_GPa": 31.5}, "ground_state": {"method": "r²SCAN", "program": "dft", "energy_above_hull_meV_per_atom": 0, "band_gap_eV": 2.86, "band_gap_with_spin_orbit_eV": 2.84, "magnetic_order": "none"}, "notes_on_the_results": {"notes": ["With 2% less and more volume (steps of 0.02 in ln V), and the shape and atoms relaxed, the pressure changes by +0.68 and −0.59 GPa, which is a bulk modulus of 31.5 GPa. Each 1% of volume changes a by 0.40% and c by 0.20%.", "The r²SCAN gap changes by −59 meV when squeezed and by +47 meV when stretched, so dE/d ln V is 2.64 eV and dE/dP is −83.7 meV per GPa.", "The least direct gap changes by −32 meV when squeezed and by +25 meV when stretched, so its dE/d ln V is 1.42 eV and its dE/dP is −44.9 meV per GPa."]}, "run_times": {"this_property": ["r²SCAN relaxation in a fixed cell, 5 runs (14 atoms, 196 k-points): from 9 s (1 step) to 20 s (5 steps) on 16 vCPUs (Intel Xeon), summing to 65 s.", "r²SCAN single point with band energies, 3 runs (14 atoms, 75 k-points, bands at 27 k-points): 17 to 23 s each on 4 vCPUs (Intel Xeon), summing to 62 s.", "Together these used 21 vCPU-minutes."]}}